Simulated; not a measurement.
{"formula": "Dy2O3", "space_group": "C2/m", "property": "lattice thermal conductivity", "of": {"temperature_K": 600}, "method": {"name": "the phonons' Boltzmann equation with three-phonon, four-phonon and isotope scattering, and wave-like tunnelling between branches, on forces from r²SCAN", "program": "Our DFT code, phono3py 4.13 and FourPhonon 1.3, with our own scripts for the force constants", "known_error": "In our tests near 300 K, some in PBEsol, crystals that were too anharmonic for this method or had imaginary modes came out at 0.3 to 4 times the measured value."}, "notes": ["An element's sites are numbered in the order in which the structure lists them.", "Wavevectors q are in the reciprocal axes of the conventional cell.", "Our tests of these vibrations against measurement had no crystal with a partly filled 4f shell in the core.", "The remaining notes are on the crystal's structure and ground state.", "Dy is calculated as trivalent, with its 4f electrons held in the core, so their moment and levels are left out. Its PAW file is pslibrary's, regenerated with an added f projector that was set by agreement with VASP.", "The gap in r²SCAN is usually too narrow, but the 4f levels that are left out, above all Pr's and Tb's, can really lie inside a wide gap, and make the real one narrower still."], "caution": "Some of these results are doubtful; see the notes after them.", "values": {"conductivity_W_per_m_K": null}, "structure": {"cell": {"a": 13.91, "b": 3.486, "c": 8.596, "beta": 100.07}, "sites": [["Dy", "4i", 0.135, 0, 0.487], ["Dy", "4i", 0.1907, 0, 0.1373], ["Dy", "4i", 0.4669, 0, 0.1869], ["O", "2a", 0, 0, 0], ["O", "4i", 0.0287, 0, 0.6564], ["O", "4i", 0.2941, 0, 0.3764], ["O", "4i", 0.3251, 0, 0.0299], ["O", "4i", 0.3721, 0, 0.7175]], "relaxed_in": "r²SCAN", "starting_structure": "a calculated one from the Open Quantum Materials Database"}, "ground_state": {"method": "r²SCAN", "program": "our DFT code", "energy_above_hull_meV_per_atom": 27, "magnetic_order_without_4f_moments": "none"}, "notes_on_the_results": {"notes": ["The conductivity isn't settled, since at 600 K the calculated widths of its phonons are on average 8.5% of their frequencies, and we trust this perturbation theory only up to 8%. The fitted force constants give no imaginary phonon.", "The solution itself came to 2.14 W/(m K), as a mean over directions. That and the figures below may be far off, and count as no values. In our tests, crystals that were too anharmonic mostly came out at 0.4 to 0.9 times their measured conductivities, but CuI at 4 times. The force constants were fitted to the forces in 92 randomly displaced supercells, with Born charges found by perturbation theory in our DFT code with r²SCAN.", "By direction, the solution came to 2.09 W/(m K) along a, 2.38 along b and 1.95 along c.", "The heat capacity is 2.87 MJ/(m³ K). In displacements as large as classical thermal motion's, the cubic forces are 21% of the harmonic ones. The strongest bonds set that figure, which says little of a loosely held atom. Over all the modes, most of which carry little heat, the phonons' widths are on average 8.5% of their frequencies. Four-phonon collisions make 18% of the scattering of those that carry the heat.", "Half of the heat is carried by phonons below 52 cm⁻¹, and nine tenths below 199, in a spectrum that reaches 631. Half is carried by free paths of over 11 nm, in modes that hold 0.56% of the heat capacity. Half is carried by phonons that are faster than 2.7 km/s, and half by those that live longer than 3.6 ps. These medians follow whichever modes still carry the heat, so more scattering can raise them.", "By frequency, in steps of 50 cm⁻¹ from zero, the shares of the heat are 46, 24, 13, 7, 2, 1, 1, 1 and 2%, with 4% above 450. By branch, counted from the lowest at each wavevector, the first 6 carry 13, 27, 21, 3, 2 and 2%, and the other 39 together 31%.", "These are the 8 modes with the largest shares of the heat on this mesh of 450 wavevectors, each with its number of equivalent wavevectors, its frequency, speed and lifetime, and their joint share: branch 2 at q = (1/3, 0, 0), ×2, 27 cm⁻¹, 3.1 km/s, 51 ps, 6.0%; branch 3 at q = (0, 0, 1/5), ×2, 46 cm⁻¹, 5.7 km/s, 14 ps, 5.2%; branch 3 at q = (0, 1/15, 0), ×2, 36 cm⁻¹, 5.5 km/s, 20 ps, 5.1%; branch 2 at q = (0, 1/15, 1/5), ×4, 33 cm⁻¹, 3.3 km/s, 14 ps, 2.8%; branch 2 at q = (1/3, 1/15, −1/5), ×4, 40 cm⁻¹, 3.2 km/s, 14 ps, 2.6%; branch 2 at q = (0, 0, 1/5), ×2, 23 cm⁻¹, 3.0 km/s, 22 ps, 2.3%; branch 2 at q = (0, 1/15, 0), ×2, 21 cm⁻¹, 3.2 km/s, 25 ps, 2.2%; branch 3 at q = (0, 1/15, 1/5), ×4, 52 cm⁻¹, 5.0 km/s, 4.0 ps, 1.9%. The modes nearest Γ also stand for the longer waves that the mesh misses, so their shares, and those of the lowest frequencies, depend on the mesh. The four-phonon rates are sampled at random, so the lifetime and share of a mode that is scattered mostly that way can be far off.", "It would be 20% higher without four-phonon scattering, the same with one isotope of each element, and the same by relaxation times. Tunnelling between modes gives 30% of it, or 0.64 W/(m K), which is left out of the shares of the heat above. Our own correction for the longest sound waves, which phono3py's mesh samples poorly, gives 12% of the conductivity. In grains of 100 nm, whose walls scatter every phonon, it is 1.82 W/(m K), or 85% as much. Of the heat in those grains, tunnelling aside, half is carried below 69 cm⁻¹ and nine tenths below 291, and the lowest three branches carry 52%. With the bulk crystal's tunnelling, the conductivity within such a grain is 1.73 W/(m K) along a, 2.08 along b and 1.66 along c. Tunnelling isn't calculated again for the mean values without four-phonon scattering, with one isotope of each element and in grains, but is held at 0.64 W/(m K).", "By the fitted force constants, the lowest optical mode at Γ is 69 cm⁻¹, moving the atoms mostly along b, with 94% of its kinetic energy on Dy (93% on Dy3); and the lowest mode of the waves that double the cell, at q = (0, 0, 1/2), is 39 cm⁻¹, moving the atoms mostly along b, with 91% of its kinetic energy on Dy (48% on Dy1 and 42% on Dy3). Under 40 cm⁻¹ the fit can be off by tens of cm⁻¹, and can hide a weak instability.", "At 600 K its phonons are strongly damped. Heat then also shifts their frequencies, which is left out, and can change the value by a third or more. The 4f levels of Dy, which scatter phonons and hold heat in a real crystal, are left out.", "A separate calculation of its harmonic spectrum, by frozen waves, found no imaginary mode at its own wavevectors.", "The remaining notes are on the crystal's structure and ground state.", "The crystal lies 27 meV per atom above another structure of this formula, one from the Materials Project in space group Ia-3."]}, "run_times": {"this_property": ["Drawing of randomly displaced supercells: 3 s on 4 vCPUs (AMD EPYC).", "Our DFT code, r²SCAN single point, 63 runs: from 9 s (60 atoms, 4 k-points) to 59 s (75 atoms, 2×2×2 k-mesh) on 4 vCPUs, summing to 24 min.", "Our DFT code, r²SCAN single point, 33 runs: from 6 s (75 atoms, 4 k-points) to 24 s (60 atoms, 2×2×2 k-mesh) on 16 vCPUs, summing to 6.2 min.", "Our DFT code, r²SCAN DFPT permittivity and Born charges with their ground state (15 atoms, 60 k-points, 80-point k-mesh for the field's response in a reduced basis, 192-point k-mesh for the sum of the electric susceptibility): 1.7 min on 16 vCPUs (AMD EPYC).", "phono3py and FourPhonon, phonon Boltzmann transport with three-phonon scattering and randomly sampled four-phonon processes, after a fit of force constants to given forces (15 atoms, 450 three-phonon q-points): 4.4 min on 16 vCPUs (AMD EPYC).", "Together these used 4.9 vCPU-hours."]}}